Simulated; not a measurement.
{"formula": "Ba2Cu2AlF11", "space_group": "P3_2", "property": "effective masses", "method": {"name": "r²SCAN without spin–orbit coupling or phonons, as the bare bands' conductivity masses, averaged over each edge's carriers at 300 K", "program": "The DFT code and BoltzTraP2 26.3.1", "known_error": "We have no test on magnets or on bands as narrow as its electrons' and holes', whose masses depend strongly on the functional, and whose real carriers often hop as small polarons."}, "notes": ["A carrier's mass is the harmonic mean over directions.", "The distance to the next band is the least at one k-point, among the states within 0.1 eV of the edge.", "The masses are averaged over magnetic domains.", "A density-of-states mass is that of one band with both spins which would hold as many carriers.", "The moments are held in their order, which a real crystal may have lost at 300 K. Another order, even of nearly the same energy, can halve or double a heavy mass.", "Values are capped at 50 mₑ. A heavier mass is only rough, and the interpolation's noise can make it far too light.", "The remaining notes are on the crystal's structure and ground state.", "r²SCAN can choose the wrong magnetic order, or give one to a crystal that really has none."], "caution": "Some of these results are doubtful; see the notes after them.", "structure": {"cell": {"a": 7.307, "c": 14.062}, "sites": [["Ba", "3a", 0.0103, 0.1703, 0], ["Ba", "3a", 0.5244, 0.205, 0.8014], ["Cu", "3a", 0.103, 0.4598, 0.7465], ["Cu", "3a", 0.329, 0.3146, 0.5781], ["Al", "3a", 0.162, 0.5042, 0.2643], ["F", "3a", 0.0031, 0.248, 0.3183], ["F", "3a", 0.0382, 0.3998, 0.1533], ["F", "3a", 0.0448, 0.1754, 0.5401], ["F", "3a", 0.0726, 0.7411, 0.0428], ["F", "3a", 0.0779, 0.6247, 0.582], ["F", "3a", 0.2247, 0.5447, 0.8931], ["F", "3a", 0.262, 0.5965, 0.3854], ["F", "3a", 0.3014, 0.1128, 0.1165], ["F", "3a", 0.4233, 0.3487, 0.4456], ["F", "3a", 0.431, 0.3875, 0.9586], ["F", "3a", 0.5775, 0.188, 0.2863]], "relaxed_in": "r²SCAN", "starting_structure": "a calculated one from the Materials Project"}, "values": {"electron_mass_mₑ": "over 50", "electron_masses_by_direction_mₑ": {"in the ab plane": "over 50", "along c": "over 50"}, "electron_density_of_states_mass_mₑ": 23, "effective_density_of_conduction_states_at_300_K_per_cm3": 2.7e+21, "conduction_bottom_at": "M", "distance_to_the_next_conduction_band_of_its_spin_eV": 0.07, "distance_to_the_conduction_bottom_of_the_other_spin_eV": 0.0, "hole_mass_mₑ": "over 50", "hole_masses_by_direction_mₑ": {"in the ab plane": "over 50", "along c": "over 50"}, "hole_density_of_states_mass_mₑ": 23, "effective_density_of_valence_states_at_300_K_per_cm3": 2.7e+21, "valence_top_at": "M", "distance_to_the_next_valence_band_of_its_spin_eV": 0.03, "distance_to_the_valence_top_of_the_other_spin_eV": 0.01}, "ground_state": {"method": "r²SCAN", "program": "dft", "energy_above_hull_meV_per_atom": 0, "magnetic_order": "ferrimagnetic"}, "notes_on_the_results": {"notes": ["The conduction band comes within 0.02 eV of its bottom at M too.", "Electrons, whose edge lies at M: 1500 mₑ in the ab plane and 22000 along c, with a harmonic mean of 2100. Their band comes within 0.02 eV of that edge at M, where the gap counts as direct. Their density-of-states mass, that of one band with both spins which would hold as many carriers as all their valleys do, is 22.9 mₑ. At the edge's own wavevector, the next band of its spin lies 0.07 eV higher. Among the states within 0.1 eV of the edge, that vertical distance is no smaller. The other spin's edge lies at about the same level.", "The valence band comes within 0.02 eV of its top at M too.", "Holes, whose edge lies at M: 2400 mₑ in the ab plane and 2500 along c, with a harmonic mean of 2400. Their band comes within 0.02 eV of that edge at M, where the gap counts as direct. Their density-of-states mass, that of one band with both spins which would hold as many carriers as all their valleys do, is 22.5 mₑ. At the edge's own wavevector, the next band of its spin lies 0.04 eV lower. Among the states within 0.1 eV of the edge, that vertical distance falls to about 0.03 eV. The other spin's edge lies about 0.01 eV lower.", "The gap of these bands, 1.82 eV, is well under HSE06's, 5.19, but HSE06 can overstate the gaps of such compounds, so either may be the nearer.", "The remaining notes are on the crystal's structure and ground state.", "Its opposed Cu moments are equal, as in an antiferromagnet, and it counts as ferrimagnetic only because no symmetry relates their sites.", "Without a U, the gap in r²SCAN of a compound with moments on an open d shell can be several times too narrow."]}, "run_times": {"this_property": ["r²SCAN single point with band energies, 7 runs (48 atoms, 72 k-points, spin-polarised): from 2.1 min (bands at 1 k-point) to 6.8 min (bands at 160 k-points) on 16 vCPUs (AMD EPYC), summing to 35 min.", "BoltzTraP2, band interpolation and Boltzmann transport (48 atoms, 12 bands, 52 irreducible k-points): 3 s on 4 vCPUs (Intel Xeon).", "Together these used 9.3 vCPU-hours."]}}